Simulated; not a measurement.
{"formula": "K2Sn2O3", "space_group": "I2_13", "property": "surface energy and band edges", "of": {"face": "(1 1 0)", "terminations": ["half a plane of O, with O at 1.38 Å and K2Sn2 at 1.52 Å beneath it as cut", "half a plane of O, with O at 1.38 Å and K2Sn2 at 1.52 Å beneath it as cut"]}, "method": {"name": "r²SCAN on a slab, with HSE06 for the band edges that are marked so", "program": "dft", "known_error": "In our tests on ten faces, ionisation energies were on average 0.4 eV off in HSE06 and 0.8 in r²SCAN, and up to 1.1 and 1.7 too low (MgO), and seven faces' affinities 0.3 and 0.4 eV off on average, and up to 0.9 and 1.2; the surface energy is untested."}, "notes": ["The band edges are the crystal's own, and leave out the face's states in the gap, which either side may hold.", "The cut leaves half of one plane on each side, and a face that ends in a whole plane can have very different values.", "The cut breaks 8.1 K–O (2.87 to 2.95 Å) and 2.0 Sn–O (2.06 Å) bonds per nm², for the two new faces together.", "The slab's two sides end in the same planes, but their atoms may lie differently, so its energy and stress are their means, and any pair of numbers has one for each.", "The slab is bare and stoichiometric. A learned potential (PET-OMat) chose its cut and starting positions, from which r²SCAN relaxed it, with its middle held. A reconstruction may have been missed.", "The values leave out spin–orbit coupling.", "The remaining notes are on the crystal's structure and ground state.", "The gap in r²SCAN is typically 20 to 30% too narrow, by our tests."], "values": {"mean_surface_energy_J_per_m2": 0.54, "ionisation_energy_eV": [3.73, 3.74], "electron_affinity_eV": [2.23, 2.23], "ionisation_energy_hse06_eV": [3.88, 3.89], "electron_affinity_hse06_eV": [2.02, 2.03], "empty_surface_states_below_conduction_bottom_eV": 0.97, "mean_tensile_surface_stress_averaged_over_directions_N_per_m": 0.0, "outer_atoms_move_out_from_slab_middle_A": [{"O": -0.29}, {"O": -0.27}]}, "structure": {"cell": {"a": 8.362}, "sites": [["K", "8a", 0.0093, 0.0093, 0.0093], ["Sn", "8a", 0.2449, 0.2449, 0.2449], ["O", "12b", 0.2668, 0, 0.25]], "relaxed_in": "r²SCAN", "starting_structure": "a calculated one from the Materials Project", "slab": {"atoms": 84, "thickness_A": 17.7, "surface_cell": {"a": 7.24, "b": 13.87, "gamma": 100.0}}}, "ground_state": {"method": "r²SCAN", "program": "dft", "energy_above_hull_meV_per_atom": 0, "magnetic_order": "none"}, "notes_on_the_results": {"notes": ["Another cut of this face gives 0.66 J/m², as the mean of its two sides."]}, "run_times": {"this_property": ["The learned potential PET-OMat, first guess at the structure, which DFT may not use (14 atoms): 7 s on 4 vCPUs (AMD EPYC).", "The learned potential PET-OMat, screening and relaxations of candidate slabs, 3 runs (at most 128 atoms): from 79 s (1 face) to 9.6 min (9 faces) on 16 vCPUs (AMD EPYC), summing to 14 min.", "r²SCAN single point, 24 runs: from 8 s (28 atoms, 9 k-points, cell with vacuum) to 7.5 min (70 atoms, 40 k-points, cell with vacuum) on 16 vCPUs, summing to 44 min.", "r²SCAN single point, 9 runs: from 18 s (14 atoms, 54 k-points) to 1.8 min (14 atoms, 120 k-points) on 4 vCPUs (Intel Xeon), summing to 7.6 min.", "r²SCAN relaxation in a fixed cell, 10 runs (cell with vacuum): from 27 s (42 atoms, 4 k-points, 6 steps) to 4.2 min (84 atoms, 8 k-points, 6 steps) on 16 vCPUs (Intel Xeon), summing to 16 min.", "r²SCAN single point with band energies, 5 runs (cell with vacuum): from 60 s (42 atoms, 16 k-points, bands at 20 k-points) to 7.1 min (84 atoms, 12 k-points, bands at 17 k-points) on 16 vCPUs (Intel Xeon), summing to 18 min.", "r²SCAN single point with band energies, 2 runs (14 atoms, bands at 1 k-point): 14 s (3×3×3 k-mesh) and 17 s (32 k-points) on 4 vCPUs (Intel Xeon).", "HSE06 single point with band energies (14 atoms, 32 k-points, bands at 1 k-point): 31 s on 16 vCPUs (AMD EPYC).", "HSE06 single point, 5 runs (cell with vacuum): from 82 s (42 atoms, 4 k-points) to 8.7 min (56 atoms, 6 k-points) on 16 vCPUs (Intel Xeon), summing to 17 min.", "Together these used 30 vCPU-hours.", "These runs were for 6 cuts of its faces together."]}}